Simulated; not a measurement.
{"formula": "PbNiUO6", "space_group": "P312", "property": "effective masses", "method": {"name": "r²SCAN+U without spin–orbit coupling or phonons, as the bare bands' conductivity masses, averaged over each edge's carriers at 300 K", "program": "The DFT code and BoltzTraP2 26.3.1", "known_error": "We have no test on magnets or on f bands, whose masses depend strongly on the functional and the U."}, "notes": ["A carrier's mass is the harmonic mean over directions.", "The distance to the next band is the least at one k-point, among the states within 0.1 eV of the edge.", "The moments are held in their order, which a real crystal may have lost at 300 K. Another order, even of nearly the same energy, can halve or double a heavy mass.", "These masses can depend strongly on the U, and with the same U two codes differed by a quarter in one of our tests. Real carriers in such a crystal may hop as small polarons, which are left out.", "In reality an actinide's 5f bands are much changed by spin–orbit coupling and by correlation, which are left out, so the figures for any edge that is made of them are only a rough guide.", "The remaining notes are on the crystal's structure and ground state.", "In our tests on oxides of divalent Mn or Ni, the gap in r²SCAN with a U was mostly too narrow, by up to 1.8 eV.", "With spin–orbit coupling a gap in r²SCAN+U is usually too narrow, so it needn't be nearer the real one than the gap without.", "r²SCAN+U can choose the wrong magnetic order, or give one to a crystal that really has none."], "values": {"electron_mass_mₑ": 1.8, "electron_masses_by_direction_mₑ": {"in the ab plane": 2.8, "along c": 1.1}, "electron_density_of_states_mass_mₑ": 2.0, "effective_density_of_conduction_states_at_300_K_per_cm3": 7e+19, "distance_to_the_next_conduction_band_of_its_spin_eV": 0.43, "hole_mass_mₑ": 2.9, "hole_masses_by_direction_mₑ": {"in the ab plane": 3.2, "along c": 2.4}, "hole_density_of_states_mass_mₑ": 8.8, "effective_density_of_valence_states_at_300_K_per_cm3": 6.5e+20, "distance_to_the_next_valence_band_of_its_spin_eV": 0.02}, "structure": {"cell": {"a": 5.28, "c": 4.776}, "sites": [["Pb", "1a", 0, 0, 0], ["Ni", "1d", "1/3", "2/3", 0.5], ["U", "1f", "2/3", "1/3", 0.5], ["O", "6l", 0.3397, -0.001, 0.7361]], "relaxed_in": "r²SCAN+U (U = 2.4 eV on Ni and 1 eV on uranium)", "starting_structure": "a calculated one from the Alexandria database"}, "ground_state": {"method": "r²SCAN+U", "program": "dft", "energy_above_hull_meV_per_atom": 57, "magnetic_order": "antiferromagnetic"}, "notes_on_the_results": {"notes": ["The magnetic cell is twice as large as the crystal's primitive cell. That folds the bands, so the next band can be the same one, brought from another wavevector."]}, "run_times": {"this_property": ["r²SCAN+U single point with band energies, 6 runs (18 atoms, 196 k-points, spin-polarised): from 30 s (bands at 1 k-point) to 2.3 min (bands at 320 k-points) on 16 vCPUs, summing to 7.6 min.", "BoltzTraP2, band interpolation and Boltzmann transport (18 atoms, 14 bands, 231 irreducible k-points): 8 s on 4 vCPUs (Intel Xeon).", "Together these used 2.0 vCPU-hours."]}}